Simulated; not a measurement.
{"title": "CCl₄(g) → CCl₃* + Cl*, at the two atoms of one dimer (bare As and bare As) on AlAs(001)-c(4×4)β", "sort": "dissociative adsorption", "process": "epitaxy on AlAs from the vapour, or its doping, pretreatment or contamination", "equation": "CCl₄(g) → CCl₃* + Cl*", "surface": "AlAs(001)-c(4×4)β: blocks of three As dimers on a whole layer of As. It is clean. The site is the two atoms of one dimer (As and As), which are bare. That dimer is the middle one of its block. In the equation, * marks a group on the surface.", "molecules": ["carbon tetrachloride"], "series": [{"series": "dissociative adsorption, as the crystal changes (reaction: CCl₄(g) → CCl₃* + Cl*; face: (001)-c(4×4)β; cover of the other sites: none; at the two atoms of one dimer (bare As and bare As))", "what_changes": "the crystal", "here": "AlAs"}, {"series": "dissociative adsorption, as the reaction changes (crystal: AlAs; face: (001)-c(4×4)β; cover of the other sites: none; at the two atoms of one dimer (bare As and bare As))", "what_changes": "the reaction", "here": "CCl₄(g) → CCl₃* + Cl*"}, {"series": "dissociative adsorption, as the face changes (reaction: CCl₄(g) → CCl₃* + Cl*; crystal: AlAs; cover of the other sites: none)", "what_changes": "the face", "here": "(001)-c(4×4)β, at the two atoms of one dimer (bare As and bare As)"}], "method": {"slab": "The slab has 8 atomic layers, and was built at the bulk's r²SCAN+rVV10 lattice constants. Its lowest two layers are held, as is the underside's ending of H on three dangling bonds in four. The top's reconstruction and cover were chosen, and weren't tested against others. For this record DFT relaxed all but the 28 held atoms of the slab's 74 (Al₂₄As₃₈H₁₂), in a periodic cell of 11.33 by 11.33 Å at 90° (1.28 nm²) that is 30 Å high. Any DFT that went into making the slab beforehand, as for its lattice constants, was done in our DFT code, another plane-wave PAW code.", "dft": "Plane-wave PAW DFT in VASP 6.6.1, with a cutoff of 500 eV, a 2×2 mesh of k-points shifted from Γ by 0.5 and 0.5 of a step, Gaussian smearing of 0.02 eV and a dipole correction. Each gas is one molecule in a box, at the same cutoff. The PAW datasets are VASP's Al, As_d, C_GW_new, Cl_h and H_GW, whose projectors are applied in real space on slabs. Structures were converged on r²SCAN+rVV10's own forces, to 0.03 eV/Å unless a doubt says otherwise, by our optimiser, in which a learned potential only chooses the next point. Each energy is then a single point from a fresh start, with its total moment held at a whole number. Where a closed shell on a slab had orbitals that polarise easily, or a narrow gap, a start with opposed moments was tried too, and a triplet if that won, if the gap was narrow or, in r²SCAN+rVV10, if one atom had filled and empty levels close together. A molecule with a small gap was tried at other total moments. Other methods began from r²SCAN+rVV10's moments, and on a slab kept an open shell's total. The lowest state is given, and that search can miss a lower one. The values in HSE06-D3(BJ), rev-vdW-DF2 and RPBE are such single points on r²SCAN+rVV10's structures, and not those methods' own minima or saddles. RPBE has no dispersion term, so can put a state that dispersion binds, as it does a large adsorbed molecule, far too high. Short launches in RPBE start each run, seed its spins, and print the charges of r²SCAN+rVV10's orbitals, which they then hold still. Their energies and forces, of which VASP can warn, aren't used.", "search": "Paths were searched with the potential PET-MAD (PET-MAD-S 1.6, learned from r²SCAN without spin), with D3(BJ) added. From 2 choices of reacting atoms it relaxed 94 poses with the bonds half made, tried to climb from 0 of them to saddles, and drove the bonds from 10 other starts, and found 5 paths, repeats included. A path, or another reaction altogether, may exist.", "zero_point_terms": "They are harmonic, from the vibrations of 11 atoms at and around the reacting bonds, with all the others held. Each is for r²SCAN+rVV10's own states, and needn't suit a method whose value is between others. DFT's are from central differences of 0.03 Å, which soften the turning of an X–H, so that a free H₂'s or HF's reads up to about 200i cm⁻¹. "}, "known_errors": ["This sort of step missed our check against measurements. Against 3 measured activation energies of hydrides' and HCl's sticking on Si(001) and Ge(001), with zero-point terms added and the lowest of our mechanisms for each, r²SCAN+rVV10 was off by 0.33 eV on average (98% of their mean size), and too low in each. On the same structures the error was 0.26 eV (77%) in HSE06-D3(BJ), 0.21 eV (62%) in rev-vdW-DF2, 0.19 eV (57%) in RPBE. An apparent activation energy of sticking is only a rough measure of the saddle's energy from the gas. These checks, and any counts of repeated searches, are from calculations in our DFT code, another code. On our DFT code's structures for 81 cases, VASP's barriers and energies differed from that code's by a mean 0.016 eV in r²SCAN+rVV10 (1.4% of their mean size), by 0.009 eV or less in HSE06-D3(BJ) and RPBE (under 1%), and by 0.031 eV in rev-vdW-DF2 (3%). In the 38 quickest of 64 cases that were repeated whole, r²SCAN+rVV10's values differed by a median 0.013 eV (1%). But three of those searches ended with another path or site, and had values up to fourfold, or 1.5 eV, apart.", "In 94 random steps of this kind, a second search with two to four times the tries found a path more than 0.1 eV lower, or one with no barrier, in 6, where barriers averaged 1.0 eV. Six slower ones hadn't ended, and neither search can find a mechanism that wasn't among its routes.", "In our DFT code, a finer k-mesh moved barriers and reaction energies by under 0.01 eV on average (under 1%), and by 0.17 eV at most.", "Energies are electronic ones, extrapolated to no smearing, with no zero-point, thermal or entropy terms and no spin–orbit coupling. They hold for this slab and coverage, and the slab's size wasn't varied for this case."], "reacting_bonds": {"where_the_product's_search_began": "CCl₃ goes to a surface As atom and Cl to the other", "bonds_to_form": ["C75–As6", "Cl76–As4"], "bonds_to_break": ["C75–Cl76"], "bonds_free_to_break_or_stay": ["As4–As6"]}, "outcome": "No path for this step was found, so the barrier is unknown. One search ended thus: “The search hadn't ended after 177 DFT calculations.” The product is the lowest that a separate search with the potential found, relaxed by DFT.", "values": [{"quantity": "barrier", "definition": "No path was found.", "eV": null}, {"quantity": "adsorption energy", "definition": "The energy of the adsorbed complex less that of the reactants apart. It's negative where the gas binds, before it reacts. Only places near the reacting sites were searched.", "eV": {"r²SCAN+rVV10": -0.43, "HSE06-D3(BJ)": -0.55, "rev-vdW-DF2": -0.41, "RPBE": 0.22}, "agreement": "The slab's 3 methods with dispersion agree on the sign, and span 0.14 eV, or 33% of r²SCAN+rVV10's value. RPBE, without dispersion, has the opposite sign to r²SCAN+rVV10.", "zero_point_term_to_add_eV": {"r²SCAN+rVV10": 0.01}}, {"quantity": "reaction energy", "definition": "The energy of the surface after the step less that of the reactants apart. It's negative where the step releases energy.", "eV": {"r²SCAN+rVV10": -0.91, "HSE06-D3(BJ)": -1.1, "rev-vdW-DF2": -0.85, "RPBE": 0.2}, "agreement": "The slab's 3 methods with dispersion agree on the sign, and span 0.25 eV, or 27% of r²SCAN+rVV10's value. RPBE, without dispersion, has the opposite sign to r²SCAN+rVV10.", "zero_point_term_to_add_eV": {"r²SCAN+rVV10": 0.0}}], "notes": ["HSE06-D3(BJ)'s exact exchange is on VASP's coarser grid (PRECFOCK = Fast). "], "states": {"about": "All of these are r²SCAN+rVV10's, unless a key names another method. An atom's number is its place in the cell, and a bonded neighbour is any atom within about 1.3 times the sum of the covalent radii, which at a saddle can be a mere contact. Energies count from the surface before the step, with any arriving gas far away. A slab's gap and edges are those of the whole thin slab at its k-points, surface states and underside included, so they aren't the material's own. Those points omit Γ, so they can overstate even the slab's gap, and serve only to compare states. Where a molecule has no bound empty level, its LUMO is a state of its box. The dipole is the whole cell's, and is positive where its positive end is on top. Bader's charges are left out where their basins were doubtful, and on a slab with covalent bonds between like atoms, where their signs can mislead. Hirshfeld's are on another scale, and are usually several times smaller. ", "in_order": [{"state": "the surface before the step", "is": "a minimum", "lengths_Å": {"As4–As6": 2.57}, "bonded_neighbours_Å": {"As4": "As10 2.50, As11 2.50, As6 2.57", "As6": "As14 2.50, As12 2.50, As4 2.57"}, "hirshfeld_charges_e": {"As4": 0.07, "As6": 0.07}, "gap_eV": {"r²SCAN+rVV10": 1.18, "HSE06-D3(BJ)": 1.64}, "band_edges_from_the_vacuum_eV": {"r²SCAN+rVV10": {"highest_filled": -5.33, "lowest_empty": -4.15}, "HSE06-D3(BJ)": {"highest_filled": -5.55, "lowest_empty": -3.92}}, "dipole_e_Å": -0.37}, {"state": "the arriving gas", "is": "a molecule of CCl₄", "lengths_Å": {"C75–Cl76": 1.77}, "bonded_neighbours_Å": {"C75": "Cl78 1.77, Cl79 1.77, Cl76 1.77, Cl77 1.77", "Cl76": "C75 1.77"}, "hirshfeld_charges_e": {"C75": 0.11, "Cl76": -0.03}, "homo_lumo_gap_eV": {"r²SCAN+rVV10": 5.34, "HSE06-D3(BJ)": 6.58}}, {"state": "the adsorbed complex", "is": "a minimum off the path, the lowest that was found with the gas whole, which may lie at another site", "energy_eV": -0.43, "lengths_Å": {"C75–Cl76": 1.77, "Cl77–As8": 3.32, "Cl79–As3": 3.59}, "bonded_neighbours_Å": {"As3": "As9 2.46, As12 2.50, As2 2.59", "As8": "Al17 2.45, Al16 2.45, As2 2.46", "C75": "Cl78 1.77, Cl76 1.77, Cl77 1.78, Cl79 1.78", "Cl76": "C75 1.77", "Cl77": "C75 1.78", "Cl79": "C75 1.78"}, "hirshfeld_charges_e": {"As3": 0.04, "As8": -0.17, "C75": 0.1, "Cl76": -0.03, "Cl77": -0.01, "Cl79": -0.02}, "gap_eV": {"r²SCAN+rVV10": 1.19, "HSE06-D3(BJ)": 1.65}, "dipole_e_Å": -0.37}, {"state": "the surface after the step", "is": "a minimum", "energy_eV": -0.91, "lengths_Å": {"C75–As6": 2.03, "Cl76–As4": 2.22, "C75–Cl76": 6.3, "As4–As6": 3.07}, "bonded_neighbours_Å": {"As4": "Cl76 2.22, As10 2.53, As11 2.53", "As6": "C75 2.03, As12 2.47, As14 2.47", "C75": "Cl79 1.76, Cl77 1.78, Cl78 1.78, As6 2.03", "Cl76": "As4 2.22"}, "hirshfeld_charges_e": {"As4": 0.17, "As6": 0.1, "C75": 0.03, "Cl76": -0.13}, "gap_eV": {"r²SCAN+rVV10": 1.13, "HSE06-D3(BJ)": 1.57}, "band_edges_from_the_vacuum_eV": {"r²SCAN+rVV10": {"highest_filled": -5.33, "lowest_empty": -4.2}, "HSE06-D3(BJ)": {"highest_filled": -5.56, "lowest_empty": -3.98}}, "dipole_e_Å": -0.38}]}, "structures": {"about": "Positions in Å of the reacting groups and the atoms that hold them, with the vacuum along +z. The slab is periodic in its plane, so two bonded atoms may be printed a cell apart. The minima and saddles are r²SCAN+rVV10's.", "the surface before the step": "As4 6.21 6.21 16.71; As6 8.03 8.03 16.72; As10 7.19 4.40 15.28; As11 4.40 7.19 15.28; As12 9.84 7.07 15.28; As14 7.07 9.84 15.28", "the surface after the step": "As4 5.85 5.84 16.94; As6 8.00 7.99 16.52; As10 7.15 4.37 15.34; As11 4.37 7.15 15.35; As12 9.95 7.09 15.31; As14 7.10 9.95 15.32; C75 8.80 8.76 18.22; Cl76 4.35 4.34 17.61; Cl77 7.47 9.53 19.11; Cl78 9.40 7.36 19.15; Cl79 10.10 9.90 17.92"}, "run_times": ["relaxations with the learned potential PET-MAD and D3(BJ) (74 atoms): 29 s on 8 vCPUs (AMD EPYC).", "search for the step's paths with the learned potential PET-MAD and D3(BJ) (79 atoms): 1,858 s on 16 vCPUs (AMD EPYC).", "r²SCAN+rVV10 relaxation in VASP, with the learned potential PET-MAD choosing the steps, 5 runs (74 to 79 atoms): 901 to 3,230 s each on 32 vCPUs (AMD EPYC, Intel Xeon).", "r²SCAN+rVV10 single point in VASP, after a rough start in RPBE, 5 runs (74 to 79 atoms): 1,280 to 2,162 s each on 32 vCPUs (AMD EPYC, Intel Xeon).", "r²SCAN+rVV10 relaxation of a molecule in VASP, with the learned potential PET-MAD choosing the steps (5 atoms): 155 s on 8 vCPUs (AMD EPYC).", "r²SCAN+rVV10 single point of a molecule in VASP, after a rough start in RPBE (5 atoms): 142 s on 8 vCPUs (AMD EPYC).", "r²SCAN+rVV10 search for saddles and their ends in VASP, with the learned potential PET-MAD choosing the steps (79 atoms): 86,585 s on 32 vCPUs (AMD EPYC).", "search for the lowest product with the learned potential PET-MAD and D3(BJ) (79 atoms): 233 s on 16 vCPUs (AMD EPYC).", "rev-vdW-DF2 single point of a molecule in VASP, after a rough start in RPBE (5 atoms): 46 s on 8 vCPUs (Intel Xeon).", "RPBE single point of a molecule in VASP, after a rough start in RPBE (5 atoms): 25 s on 8 vCPUs (Intel Xeon).", "HSE06-D3(BJ) single point of a molecule in VASP, after a rough start in RPBE (5 atoms): 31 s on 8 vCPUs (AMD EPYC).", "rev-vdW-DF2 single point in VASP, after a rough start in RPBE, 3 runs (74 to 79 atoms): 886 to 972 s each on 32 vCPUs (AMD EPYC).", "RPBE single point in VASP, after a rough start in RPBE, 3 runs (74 to 79 atoms): 522 to 669 s each on 32 vCPUs (AMD EPYC).", "HSE06-D3(BJ) single point in VASP, after a rough start in RPBE, 3 runs (74 to 79 atoms): 7,989 to 16,958 s each on 32 vCPUs (AMD EPYC).", "r²SCAN+rVV10 force constants by finite differences in VASP, 3 runs (74 to 79 atoms): 9,075 to 20,404 s each on 32 vCPUs (AMD EPYC).", "r²SCAN+rVV10 force constants by finite differences in VASP (5 atoms): 801 s on 8 vCPUs (AMD EPYC)."]}